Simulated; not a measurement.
{"formula": "La3MgCo", "space_group": "Pm-3m", "property": "electric field gradients and quadrupole couplings", "method": {"name": "r²SCAN", "program": "dft", "known_error": "In our tests on 74 crystals, 83 quadrupole couplings of various elements lay typically 10% from the measured ones, and within 25% four times in five, though small ones can be far off."}, "notes": ["The gradients are for atoms at rest. Vzz is the tensor's principal value of largest size. A coupling is the size of eQVzz/h, for the isotope's tabulated quadrupole moment Q (Stone, IAEA, INDC(NDS)-0833, 2021).", "The remaining notes are on the crystal's structure and ground state.", "r²SCAN puts the magnetic metals Cr, Fe and Co too low in energy beside many of their compounds, so one that has been made can seem unstable, most of all where that element is among its competing phases."], "structure": {"cell": {"a": 5.391}, "sites": [["La", "3c", 0, 0.5, 0.5], ["Mg", "1a", 0, 0, 0], ["Co", "1b", 0.5, 0.5, 0.5]], "relaxed_in": "r²SCAN", "starting_structure": "a calculated one from the Alexandria database"}, "values": {"sites": {"La": {"Vzz_1e21_V_per_m2": 11.2, "asymmetry": 0.0, "Vzz_axis": "along ⟨100⟩ (towards a neighbouring Co)", "isotope": "139La", "quadrupole_coupling_size_MHz": 55.7, "highest_NQR_line_MHz": 11.9}, "Mg": {"Vzz_1e21_V_per_m2": 0.0}, "Co": {"Vzz_1e21_V_per_m2": 0.0}}}, "ground_state": {"method": "r²SCAN", "program": "dft", "energy_above_hull_meV_per_atom": 55, "magnetic_order": "none"}, "notes_on_the_results": {"notes": ["Among the atoms of La, Vzz lies along 3 different directions."]}, "run_times": {"this_property": ["r²SCAN single point with electric field gradients, 2 runs (5 atoms): 11 s (1,372 k-points) and 19 s (2,916 k-points) on 4 vCPUs (AMD EPYC)."]}}